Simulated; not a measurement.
{"formula": "WNiRhPt3", "space_group": "Cmcm", "property": "magnetic ground state among collinear orders", "method": {"name": "r²SCAN", "program": "dft", "known_error": "On metals of V to Ni other than oxides and halides in our tests, it told rightly whether a magnet has a net moment or is an antiferromagnet in 82 of 96, made strong magnets' net moments 14% too large on average, and gave moments to 13 of 22 that have no magnetic order. Its competing phases and elements may have used any of our builds. Put on one zero, their energies agreed within 0.13 meV per atom in nine of ten, but about one magnetic run in fifty ended in another state."}, "notes": ["The moments are spins alone, and a site's is that within a sphere whose radius is about 0.4 of its atom's shortest bond.", "A label such as Pt1 counts that element's sites, in the structure's order.", "The values with spin–orbit coupling rest on a further run, with no atom moved and the spins started along c. All the others leave it out.", "Plain r²SCAN's moments in the antiferromagnetic metals that we tested were about right where the measured ones are large, but 1 to 2 μB too high where those are about 2 μB or less. Plain r²SCAN also gives moments, small or large, to many metals that have no magnetic order."], "caution": "Some of these results are doubtful; see the notes after them.", "structure": {"cell": {"a": 2.749, "b": 14.131, "c": 8.888}, "sites": [["W", "4a", 0, 0, 0], ["Ni", "4c", 0, 0.218, 0.25], ["Rh", "4c", 0, 0.5531, 0.25], ["Pt", "4c", 0, 0.8826, 0.25], ["Pt", "8f", 0, 0.3344, 0.5102]], "relaxed_in": "r²SCAN", "starting_structure": "a calculated one from the Alexandria database"}, "values": {"magnetic_order": "antiferromagnetic", "kind_of_order_is_decided_in_this_method": true, "net_moment_μB_per_formula_unit": 0.0, "site_moments_μB": {"Ni": [0.88, -0.88], "Rh": [0.2, -0.2], "Pt1": [0.05, -0.05], "Pt2": [0.1, -0.1]}, "with_spin_orbit": {"sizes_of_spin_moments_μB": {"Ni": 0.85, "Rh": 0.19}}, "without_it_on_the_same_k_points": {"sizes_of_spin_moments_μB": {"Ni": 0.89, "Rh": 0.2}}, "list_of_orders": [{"order": "spins opposed in none of the Ni–Ni pairs at 2.75 Å, half at 4.73 Å and none at 7.20 Å", "energy_meV_per_magnetic_atom": -4.7}, {"order": "the ground state's order (spins opposed in none of the Ni–Ni pairs at 2.75 Å, all at 4.73 Å and none at 7.20 Å)", "energy_meV_per_magnetic_atom": -4.6}, {"order": "parallel spins", "energy_meV_per_magnetic_atom": 0}, {"order": "spins opposed in none of the Ni–Ni pairs at 2.75 Å, none at 4.73 Å and all at 7.20 Å", "energy_meV_per_magnetic_atom": 0.6}, {"order": "spins opposed in all of the Ni–Ni pairs at 2.75 Å, half at 4.73 Å and half at 7.20 Å", "energy_meV_per_magnetic_atom": 8.5}]}, "ground_state": {"method": "r²SCAN", "program": "dft", "energy_above_hull_meV_per_atom": 92}, "notes_on_the_results": {"notes": ["By their coarse meshes of k-points, the list's energies can be several meV off.", "Spins are parallel out to 2.75 Å, and opposed in all of the Ni–Ni pairs at 4.74 Å and in none at 5.50 Å. The spins form alternating (001) layers, 4.4 Å apart.", "This is the lowest state found from nine collinear starts. The list's distances and energies, per Ni, are from rougher runs with fewer k-points, on the structure relaxed from parallel spins. With the two compared states relaxed and with the full k-points, this state lies 7.4 meV per Ni below parallel spins. The order that is lowest in the list ends 1.9 meV per Ni above this one. The list leaves out further states, from +0.8 up."]}}